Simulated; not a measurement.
{"formula": "MnRh4Al3", "space_group": "Pmmm", "property": "orbital make-up of the electronic states", "method": {"name": "r²SCAN, with Löwdin's projections of the states", "program": "our DFT code", "known_error": "In our tests on 61 crystals, our DFT code and VASP agreed within 0.05 eV on a centre and 1 point on a share nine times in ten, but another choice of orbitals often changes a share by 10 to 60% of itself, and typically moves a centre by 0.1 eV, or by 0.3 for an early metal's d and 0.7 for a metal's p."}, "notes": ["Our DFT code projects the states on free atoms' orbitals, made orthogonal by Löwdin's method, and our own script averages over energy, so counts and shares are approximate.", "A shell's centre is the mean energy of the middle 80% of its filled states, over all its element's atoms, and its marks are the means around their 10% and 90% points. Its count includes its share of the bonds, so a formally empty shell has one too.", "Energies are from the Fermi level, and states are counted down to −12 eV, or −17 for Al 3p. A shell may have gaps between its marks, so its centre is a mean and needn't be a level. Weight in a distant band can pull a mark far out, and the centre too.", "Densities of states are of both spins, and are converged to about 5%, except beside narrow peaks and in dips. Those at the Fermi level are averaged over about 0.1 eV, so beside a steep edge they take in its tail.", "The rest of the states lies in shells that aren't named, such as most elements' outer s, or in no orbital, as between the atoms. Most metals' empty p shells aren't projected on, so their neighbours' counts and shares take in part of that weight.", "The remaining notes are on the crystal's structure and ground state.", "r²SCAN can give a metal moments that are too large, or that the real one lacks, and can choose the wrong order."], "caution": "The crystal's structure or ground state is in some doubt; see the notes after the results.", "values": {"filled_shells": {"Mn 3d": {"electrons_per_atom": 5.5, "centre_eV": -2.93, "lower_mark_eV": -4.9, "upper_mark_eV": -1.1}, "Rh 4d": {"electrons_per_atom": 8.5, "centre_eV": -3.07, "lower_mark_eV": -5.3, "upper_mark_eV": -1.3}, "Al 3p": {"electrons_per_atom": 2.1, "centre_eV": -4.3, "lower_mark_eV": -7.5, "upper_mark_eV": -1.4}}, "states_at_the_fermi_level_per_eV_per_atom": 0.2, "mean_states_per_eV_per_atom_in_ranges_from_the_fermi_level": {"−1.5 to 0 eV": 0.5, "−0.3 to 0 eV": 0.23, "0 to 0.3 eV": 0.17, "0 to 1.5 eV": 0.36}, "shares_at_the_fermi_level_percent": {"Rh 4d": 54, "Al 3p": 17, "Mn 3d": 17, "the rest": 11}, "states_at_the_fermi_level_per_eV_per_atom_of_its_element": {"Mn 3d": 0.27, "Rh 4d": 0.21, "Al 3p": 0.091}}, "structure": {"cell": {"a": 2.996, "b": 4.233, "c": 8.457}, "sites": [["Mn", "1a", 0, 0, 0], ["Rh", "1f", 0.5, 0.5, 0], ["Rh", "1h", 0.5, 0.5, 0.5], ["Rh", "2s", 0.5, 0, 0.257], ["Al", "1c", 0, 0, 0.5], ["Al", "2r", 0, 0.5, 0.2473]], "relaxed_in": "r²SCAN", "starting_structure": "a calculated one from the Alexandria database"}, "ground_state": {"method": "r²SCAN", "program": "our DFT code", "energy_above_hull_meV_per_atom": 9, "magnetic_order": "ferromagnetic"}, "notes_on_the_results": {"notes": ["Within 1.5 eV of the Fermi level the density of states, per eV and atom and averaged over about 0.1 eV, is highest (1.12) at the lower end of that range. Within 1.5 eV of the Fermi level it is lowest (0.17) at +0.25 eV.", "The remaining notes are on the crystal's structure and ground state.", "The crystal lies 9 meV per atom above another structure of this formula, one built by analogy with a form of LiRh₄Al₃, in space group I4/mmm.", "A non-collinear magnetic order, of which none was calculated, is likely to be lower."]}, "run_times": {"this_property": ["Our DFT code, r²SCAN single point with density of states (8 atoms, 540 k-points, 2,816-point k-mesh for the density of states, spin-polarised): 44 s on 16 vCPUs (AMD EPYC)."]}}